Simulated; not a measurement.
{"formula": "Sr2Pd6Sb", "space_group": "C2/m", "property": "plasma frequency and Fermi velocity", "method": {"name": "r²SCAN", "program": "The DFT code and BoltzTraP2 26.3.1", "known_error": "In our tests on 28 metals, its plasma frequencies missed the measured ones by 13% in the median and were mostly too high, most of all in the magnets Fe and FeSn, at 1.7 and 2.6 times the measured."}, "notes": ["BoltzTraP2 interpolated the bands from 2290 irreducible k-points. The sums over the Fermi surface are at 300 K, without spin–orbit coupling. The plasma frequency is Drude's, unscreened. All electrons are taken to have one mean free path λ, which isn't calculated. Correlations that make electrons heavier are left out."], "structure": {"cell": {"a": 10.213, "b": 5.831, "c": 6.301, "beta": 104.89}, "sites": [["Sr", "4i", 0.3621, 0, 0.1729], ["Pd", "4i", 0.1183, 0, 0.6771], ["Pd", "8j", 0.1425, 0.2613, 0.3198], ["Sb", "2a", 0, 0, 0]], "relaxed_in": "r²SCAN", "starting_structure": "a calculated one from the Alexandria database"}, "values": {"plasma_frequency_eV": 3.75, "rms_fermi_velocity_1e5_m_per_s": 4.67, "resistivity_times_mean_free_path_1e-16_ohm_m2": 17.7, "lowest_plasma_frequency_eV": 3.26, "highest_plasma_frequency_eV": 4.48, "resistivity_times_mean_free_path_along_best_axis_1e-16_ohm_m2": 13.0, "resistivity_times_mean_free_path_along_worst_axis_1e-16_ohm_m2": 23.0}, "ground_state": {"method": "r²SCAN", "program": "dft", "energy_above_hull_meV_per_atom": 32, "magnetic_order": "none"}, "notes_on_the_results": {"notes": ["The plasma frequency is 4.48 eV at 26° from the normal to the ab plane, 3.38 along [10−1] and 3.26 along b, with a root mean square of 3.75. On their own k-mesh, these sums have 0.50 states per eV and atom at the Fermi level.", "The resistivity times λ is 13.0 × 10⁻¹⁶ Ω m² at 24° from the normal to the ab plane, 20.4 at 3° from [10−1] and 23.0 along b, with a harmonic mean of 17.7."]}, "run_times": {"this_property": ["r²SCAN single point with band energies, 8 runs (9 atoms, 288 k-points): from 11 s (bands at 129 k-points) to 31 s (bands at 1,145 k-points) on 16 vCPUs (AMD EPYC), summing to 3.0 min.", "BoltzTraP2, band interpolation and Boltzmann transport, 4 runs (9 atoms): from 4 s (4 bands, 129 irreducible k-points) to 30 s (5 bands, 2,290 irreducible k-points) on 4 vCPUs (AMD EPYC), summing to 45 s.", "Together these used 51 vCPU-minutes."]}}